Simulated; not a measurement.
{"formula": "GeS", "space_group": "P2_12_12_1", "property": "lattice thermal conductivity", "of": {"temperature_K": 300}, "method": {"name": "the phonons' Boltzmann equation by relaxation times, with three-phonon and isotope scattering, and wave-like tunnelling between branches, on forces from r²SCAN", "program": "The DFT code and phono3py 4.13, with our own scripts for the force constants", "known_error": "In our tests near 300 K, some in PBEsol, crystals that were too anharmonic for this method or had imaginary modes came out at 0.3 to 4 times the measured value."}, "notes": ["An element's sites are numbered in the order in which the structure lists them.", "Wavevectors q are in the reciprocal axes of the conventional cell.", "The remaining notes are on the crystal's structure and ground state.", "The gap in r²SCAN is typically 20 to 30% too narrow, by our tests."], "caution": "Some of these results are doubtful; see the notes after them.", "structure": {"cell": {"a": 5.689, "b": 5.739, "c": 11.359}, "sites": [["Ge", "4a", 0.2309, 0.1453, 0.2509], ["Ge", "4a", 0.2343, 0.4844, 0.971], ["S", "4a", 0.1846, 0.5803, 0.2615], ["S", "4a", 0.1886, 0.8989, 0.544]], "relaxed_in": "r²SCAN", "starting_structure": "a calculated one from the Alexandria database"}, "values": {"conductivity_W_per_m_K": null}, "ground_state": {"method": "r²SCAN", "program": "dft", "energy_above_hull_meV_per_atom": 95, "magnetic_order": "none"}, "notes_on_the_results": {"notes": ["The conductivity isn't settled, since the fitted force constants give imaginary phonons, among them one of 8i cm⁻¹ at q = (0, 1/6, 0) (in the Brillouin zone of P2_12_12_1), moving the atoms mostly along a, with 69% of its kinetic energy on Ge (35% on Ge2 and 34% on Ge1) and 31% on S (16% on S2 and 15% on S1), which may be the fit's error or a real instability.", "With the imaginary modes simply left out, phono3py gives 2.2 W/(m K) at 300 K, as a mean over directions, with principal values from 1.7 to 2.9. That is by relaxation times and tunnelling, and without four-phonon scattering. It may be far off, and counts as no value. In our test in DFT, five real crystals with modes of up to 110i cm⁻¹ came out at 0.3 to 1.9 times their measured conductivities.", "Its harmonic spectrum, by frozen waves, leaves it unsettled whether any mode is imaginary. The lowest came out at 8i cm⁻¹ at q = (0, 1/6, 0).", "The remaining notes are on the crystal's structure and ground state.", "Another structure of this formula, a measured one (COD 2107064) in space group Pnma, whose strongest bonds, judged by their lengths, form layers, lies 51 meV per atom below the crystal."]}, "run_times": {"this_property": ["Drawing of randomly displaced supercells: 1 s on 4 vCPUs (Intel Xeon).", "r²SCAN single point, 90 runs: from 4 s (48 atoms, 6 k-points) to 48 s (80 atoms, 2×2×2 k-mesh) on 16 vCPUs, summing to 28 min.", "r²SCAN DFPT permittivity and Born charges with their ground state (16 atoms, 64 k-points, further k-points of its own for the field's response): 1.9 min on 16 vCPUs (Intel Xeon).", "phono3py, harmonic phonons, after a fit of force constants to given forces (16 atoms, 495 q-points): 97 s on 16 vCPUs (AMD EPYC).", "phono3py, phonon Boltzmann transport by relaxation times with three-phonon scattering, after a fit of force constants to given forces (16 atoms, 495 q-points): 3.2 min on 16 vCPUs (AMD EPYC).", "Together these used 9.3 vCPU-hours."]}}